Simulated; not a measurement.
{"formula": "MnCo2Ga3", "space_group": "P4/mmm", "property": "surface energy and work function", "of": {"face": "(0 0 1)", "terminations": ["Mn, with Ga at 1.79 Å beneath it as cut", "Ga, with Co at 1.48 Å, Ga at 2.94 Å and Co at 4.40 Å beneath it as cut"]}, "method": {"name": "r²SCAN on a slab", "program": "dft", "known_error": "In our r²SCAN tests on four faces of Fe and Ni, work functions were 0.25 to 1.0 eV too low, and Fe's mean surface energy matched measurement; other magnets' are untested."}, "notes": ["The slab was started in the crystal's magnetic order, and no other was tried at the face.", "The surface stress is rough: in our test on one face of a metal, it went from 0.8 to 1.9 N/m with the mesh and the thickness.", "The moments are sizes, for each element's outermost atoms, however deep those lie. Each is within a sphere whose radius is about 0.4 of its atom's shortest bond, so a change in that bond at the face changes the value by that alone.", "The cut breaks 50.9 Mn–Ga (2.67 Å) bonds per nm², for the two new faces together.", "The slab's two sides differ, so its energy and stress are their means, and any pair of numbers is in the order of the terminations.", "The slab is bare and stoichiometric. A learned potential (PET-OMat) chose its cut and starting positions, from which r²SCAN relaxed it, with its middle held. A reconstruction may have been missed, and no other thickness was tried.", "The remaining notes are on the crystal's structure and ground state.", "r²SCAN puts the magnetic metals Cr, Fe and Co too low in energy beside many of their compounds, so one that has been made can seem unstable, most of all where that element is among its competing phases.", "r²SCAN can give a metal moments that are too large, or that the real one lacks, and can choose the wrong order."], "values": {"mean_surface_energy_J_per_m2": 1.66, "work_function_eV": [3.59, 4.09], "mean_tensile_surface_stress_averaged_over_directions_N_per_m": -1.0, "outer_atoms_move_out_from_slab_middle_A": [{"Mn": -0.1}, {"Ga": -0.04}], "moment_within_spheres_of_topmost_atoms_μB": [{"Mn": 3.79, "Co": 0.55}, {"Mn": 3.31, "Co": 0.86}], "their_moment_within_spheres_in_the_crystal_μB": [{"Mn": 3.33, "Co": 0.59}, {"Mn": 3.33, "Co": 0.59}]}, "structure": {"cell": {"a": 2.803, "c": 9.469}, "sites": [["Mn", "1a", 0, 0, 0], ["Co", "2g", 0, 0, 0.346], ["Ga", "1d", 0.5, 0.5, 0.5], ["Ga", "2h", 0.5, 0.5, 0.1894]], "relaxed_in": "r²SCAN", "starting_structure": "a calculated one from the Alexandria database", "slab": {"atoms": 12, "thickness_A": 18.9, "surface_cell": {"a": 2.8, "b": 2.8, "gamma": 90.0}}}, "ground_state": {"method": "r²SCAN", "program": "dft", "energy_above_hull_meV_per_atom": 51, "magnetic_order": "antiferromagnetic"}, "notes_on_the_results": {"notes": ["Another cut of this face gives 1.53 J/m²."]}, "run_times": {"this_property": ["The learned potential PET-OMat, first guess at the structure, which DFT may not use (12 atoms): 10 s on 4 vCPUs (AMD EPYC).", "The learned potential PET-OMat, screening and relaxations of candidate slabs, 3 runs (at most 96 atoms): from 37 s (1 face) to 2.7 min (11 faces) on 16 vCPUs, summing to 5.4 min.", "r²SCAN relaxation in a fixed cell, 2 runs (spin-polarised, cell with vacuum): 6 s (24 atoms, 91 k-points, 4 steps) and 16 s (60 atoms, 26 k-points, 9 steps) on one H100 GPU.", "r²SCAN relaxation in a fixed cell (12 atoms, 169 k-points, spin-polarised, cell with vacuum, 4 steps): 93 s on 4 vCPUs (Intel Xeon Platinum 8488C).", "r²SCAN relaxation in a fixed cell (48 atoms, 26 k-points, spin-polarised, cell with vacuum, 9 steps): 6.2 min on 16 vCPUs (Intel Xeon).", "r²SCAN single point, 5 runs (spin-polarised): from 30 s (12 atoms, 1,440 k-points) to 4.3 min (60 atoms, 60 k-points, cell with vacuum) on 16 vCPUs, summing to 12 min.", "r²SCAN single point, 3 runs (spin-polarised): from 76 s (12 atoms, 1,600 k-points) to 6.0 min (24 atoms, 200 k-points, cell with vacuum) on 4 vCPUs (Intel Xeon 6975P-C), summing to 9.2 min.", "Together these used 6.9 vCPU-hours and 22 s of an H100.", "These runs were for 4 cuts of its faces together."]}}